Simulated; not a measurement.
{"formula": "Zr2Co3Zn", "space_group": "R-3m", "property": "optical response and colour of a metal", "method": {"name": "r²SCAN", "program": "dft", "known_error": "In our tests on 21 metals, its reflectance near 633 nm missed the measured one by 4 percentage points in the median, but by 19 to 28 in copper, TiN and AuAl₂, and in an earlier test by 38 in VN."}, "notes": ["The spectrum is that of independent particles, without local fields or spin–orbit coupling. The free electrons' damping isn't calculated, but taken as 0.1 eV. The transitions between bands are smeared by 0.1 eV, and their lifetimes, which would smooth peaks and dips, are left out.", "A reflectance is a flat surface's at normal incidence, and the colour is that of its mirror reflection in daylight. They and ε are means over polarisations. The film is free-standing and has that mean ε, and the sunlight is AM1.5G. The sphere is far smaller than the wavelength, and a value for a range is a mean over photon energy.", "These are the figures of the magnetic order that is given, and can change much with that order. The plasma energy and colour can be far off if the moments are false.", "The lowest plasmon is taken as the first energy at which ε₁ rises through zero with an ε₂ under 2, or under 5 if that zero is sharp. The strongest peak of energy loss can lie far higher. Over 8 eV ε₁ often grazes zero, so the plasmon can be many eV wide, and another zero could have counted. Its energy hasn't been tested against measurement.", "The remaining notes are on the crystal's structure and ground state.", "r²SCAN puts the magnetic metals Cr, Fe and Co too low in energy beside many of their compounds, so one that has been made can seem unstable, most of all where that element is among its competing phases.", "r²SCAN can give a metal moments that are too large, or that the real one lacks, and can choose the wrong order."], "values": {"unscreened_plasma_energy_of_free_electrons_eV": 3.49, "least_unscreened_plasma_energy_over_polarisations_eV": 3.39, "polarisation_of_plasmon_and_onset": "none, as they are those of the mean ε", "lowest_plasmon_eV": 15.94, "interband_onset_eV": null, "reflectance_percent": {"450 nm": 56, "550 nm": 57, "633 nm": 59, "650 nm": 59}, "permittivity_at_633_nm": {"ε1": -2.4, "ε2": 24}, "interband_ε2": {"0.5 eV": 73, "0.75 eV": 49, "1 eV": 41, "1.25 eV": 38, "1.5 eV": 33, "2 eV": 23, "3 eV": 18, "5 eV": 7.7}, "plasmonic_quality_−ε1/ε2_at_633_nm": 0.1, "colour_CIELAB": {"L*": 80, "a*": 0, "b*": 1, "C*": 1}, "sunlight_absorbed_by_an_opaque_piece_percent": 39, "daylight_through_a_10_nm_film_percent": 19, "width_of_hyperbolic_range_eV": 0.0, "absorption_of_a_small_sphere_in_water_um2_per_um3": {"400 to 700 nm": 13, "700 to 1350 nm": 4.1}, "mean_interband_ε2_from_800_to_2500_nm": 44}, "structure": {"cell": {"a": 4.916, "c": 12.667}, "sites": [["Zr", "6c", 0, 0, 0.3832], ["Co", "9d", 0.5, 0, 0.5], ["Zn", "3a", 0, 0, 0]], "relaxed_in": "r²SCAN", "starting_structure": "a calculated one from the Alexandria database"}, "ground_state": {"method": "r²SCAN", "program": "dft", "energy_above_hull_meV_per_atom": 62, "magnetic_order": "ferromagnetic"}, "notes_on_the_results": {"notes": ["The free electrons' plasma energy is 3.49 eV (3.4 across c and 3.7 along c). The mean ε₁ first rises through zero at 0.90 eV, but with an ε₂ of 44 that is too damped to count as a plasmon. The lowest zero that is sharp, or has little loss, is the plasmon at 15.94 eV.", "Up to 8 eV, the mean ε₂ of the transitions between bands has a local peak of 5.0 at 7.2 eV. It is already over 1 at 0.3 eV, the lowest energy that is looked at, so no onset is given. A clear window, in which it stays under 1 just above the plasmon, is looked for only where the plasmon lies under 5 eV.", "At 633 nm, depending on the polarisation, it reflects 59% across c and 57% along c, a contrast of 2 points.", "The absorption of a small sphere of it in water has no strong, clear peak between 0.5 and 5 eV, but rises to 70 μm² per μm³ by 5 eV. The sphere's plasmon needs ε₁ near −3.5 and a small ε₂.", "From 0.83 eV to 1.70 eV, ε₁ is negative for one polarisation and positive for another, and that is the widest of several such stretches. But to count as hyperbolic it has to be larger in size than ε₂ in both, and no such range is 0.05 eV wide. Within that stretch it comes nearest at 1.37 eV, where ε is 4.3 + 36i across c and −9.3 + 38i along c."]}, "run_times": {"this_property": ["r²SCAN single point with independent-particle optics (6 atoms, 1,024 k-points, 100 bands, k·p interpolation between the k-points, spin-polarised): 3.6 min on 4 vCPUs (Intel Xeon)."]}}